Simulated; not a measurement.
{"formula": "CaZnSi2O6", "space_group": "C2/c", "property": "large polarons", "method": {"name": "r²SCAN, by Fröhlich's model and Feynman's solution of it, from the band masses, the Born charges and the vibrations at Γ", "program": "dft", "known_error": "In our tests on six simple semiconductors and halides, the electrons' coupling lay within 20% of the value that follows from measurements in five (listed by Devreese, arXiv:cond-mat/0004497) and was half of it in CuCl (whose measured phonon we took from memory), and holes, edges of d or f bands and compounds of Pb, Bi or Po weren't tested."}, "notes": ["Masses are in electron masses, at the polar phonons' energy from each band edge, and α is the Fröhlich coupling. The model leaves out short-range forces, which can trap a carrier whatever its α.", "Here k is in the reciprocal vectors of the cell that is given.", "The remaining notes are on the crystal's structure and ground state.", "The gap in r²SCAN is typically 20 to 30% too narrow, by our tests."], "values": {"electron_frohlich_coupling": 2.1, "electron_polaron_binding_meV": 146, "electron_polaron_mass_m_e": 0.63, "hole_frohlich_coupling": 5.43, "hole_polaron_binding_meV": 404, "hole_polaron_mass_m_e": null, "mean_longitudinal_polar_phonon_meV": 68}, "structure": {"cell": {"a": 9.815, "b": 8.95, "c": 5.256, "beta": 105.93}, "sites": [["Ca", "4e", 0, 0.2009, 0.25], ["Zn", "4e", 0, 0.5943, 0.25], ["Si", "8f", 0.2136, 0.0927, 0.7699], ["O", "8f", 0.1164, 0.4111, 0.1439], ["O", "8f", 0.1396, 0.2492, 0.6775], ["O", "8f", 0.1499, 0.0186, 0.005]], "relaxed_in": "r²SCAN", "starting_structure": "a measured one from the Crystallography Open Database"}, "ground_state": {"method": "r²SCAN", "program": "dft", "energy_above_hull_meV_per_atom": 10, "magnetic_order": "none"}, "notes_on_the_results": {"notes": ["ε∞ is 3.06 and ε₀ is 9.25, and 1/ε∞ − 1/ε₀, as a mean over directions, is 0.218. The longitudinal polar modes that screen most lie between 30 and 138 meV. One mean stands for them only roughly.", "Electrons, at Γ: the conductivity mass is 0.42, and α uses ⟨√m⟩² = 0.42. Summed over the polar modes, α is 2.10, and with a mean phonon of 68 meV the length √(ħ/2mω) is 11.5 Å. The polaron is bound by 146 meV, and its mass is 0.63.", "Holes, at a point near k = (0, 0.61, 0): the conductivity mass is 2.7, and α uses ⟨√m⟩² = 2.9. Summed over the polar modes, α is 5.43, and with a mean phonon of 69 meV the length √(ħ/2mω) is 4.4 Å. The polaron is bound by 404 meV, and its mass is 18. With the band's anisotropy, the coupling is taken to add to the polaron's mass as α = 5.97 would in a round band. The polaron's mass counts as no value, since at so strong a coupling it rises steeply with any error in α, and the carrier may trap itself. Another valley at a point near k = (0.54, 0, −0.03), 0.07 eV further from the gap, is left out."]}, "run_times": {"this_property": ["r²SCAN DFPT Γ-point phonons, permittivity and Born charges with their ground state (20 atoms, 45 k-points, 45-point k-mesh for the density and further k-points of its own for the field's response): 28 s on 16 vCPUs (AMD EPYC).", "r²SCAN single point with band energies, 2 runs (20 atoms, 45 k-points): 10 s (bands at 105 k-points) and 11 s (bands at 196 k-points) on 16 vCPUs (AMD EPYC).", "r²SCAN single point with band energies, 3 runs (20 atoms, 45 k-points): from 9 s to 11 s (both of those: bands at 10 k-points) on 4 vCPUs (AMD EPYC), summing to 30 s.", "Together these used 15 vCPU-minutes."]}}